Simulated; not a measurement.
{"formula": "Zn2TeSe", "space_group": "R3m", "property": "Seebeck coefficient against doping and temperature", "of": {"carriers": "holes"}, "method": {"name": "Boltzmann equation at a constant relaxation time, on HSE06's bands with spin–orbit coupling, as our own script fitted them to its levels and r²SCAN's", "program": "The DFT code and BoltzTraP2 26.3.1", "known_error": "In our tests on 16 doped crystals with gaps under 1 eV in r²SCAN, it missed 66 measured coefficients by 20 μV/K in the median, and nine in ten by under 70."}, "notes": ["BoltzTraP2 interpolated the bands from 144 k-points that symmetry leaves distinct, and misses further points near the edges by about 1 meV.", "Each mass is that of one parabolic band with as many holes and the same conductivity or Seebeck coefficient.", "The values without an axis are for grains of all orientations side by side.", "While one sign of carrier conducts, the coefficient depends on how the relaxation time changes with energy, and not on its length. The second set of values has scattering in proportion to the density of states, which in doped crystals missed measurements by more, nearly always falling short, and sometimes had the wrong sign.", "The highest power factor is sought among the dopings of 10¹⁷ to 10²¹ per cm³ that give the coefficient the carriers' own sign, and leave the Fermi level within 0.5 eV of the gap.", "Doping only moves the Fermi level in the static crystal's bands, which is crude at 10²¹ per cm³. Phonon drag and polarons are left out, and whether the crystal can be so doped or so heated isn't calculated.", "The remaining notes are on the crystal's structure and ground state.", "Without spin–orbit coupling, a narrow gap in r²SCAN+rVV10 of a compound of Sb, Te, Hg or Tl can be too wide as well as too narrow.", "With spin–orbit coupling a gap in r²SCAN+rVV10 is usually too narrow, so it needn't be nearer the real one than the gap without."], "caution": "Some of these results are doubtful; see the notes after them.", "values": {"net_doping_per_cm3": [1e+18, 1e+19, 1e+20, 1e+21], "seebeck_coefficient_microvolt_per_K": {"300 K": [374, 189, 69, 24], "600 K": [483, 290, 132, 47], "900 K": [554, 358, 183, 70]}, "seebeck_coefficient_with_scattering_by_density_of_states_microvolt_per_K": {"300 K": [307, 128, 18, 8], "600 K": [405, 212, 59, 16], "900 K": [467, 273, 101, 24]}, "seebeck_coefficient_by_axis_microvolt_per_K": {"a": {"300 K": [373, 189, 70, 22], "600 K": [483, 290, 132, 45], "900 K": [553, 358, 182, 67]}, "c": {"300 K": [378, 194, 63, 39], "600 K": [484, 291, 132, 74], "900 K": [565, 371, 203, 104]}}, "conductivity_over_relaxation_time_1e18_per_ohm_m_s": {"300 K": [0.092, 0.87, 6.4, 36], "600 K": [0.073, 0.71, 5.9, 36], "900 K": [0.061, 0.6, 5.3, 35]}, "conductivity_over_relaxation_time_by_axis_1e18_per_ohm_m_s": {"a": {"300 K": [0.13, 1.2, 9.1, 50], "600 K": [0.1, 1.0, 8.3, 49], "900 K": [0.086, 0.85, 7.5, 48]}, "c": {"300 K": [0.014, 0.13, 1.0, 8.7], "600 K": [0.011, 0.11, 0.9, 8.6], "900 K": [0.0096, 0.094, 0.85, 8.6]}}, "undoped_seebeck_coefficient_microvolt_per_K": {"600 K": -449, "900 K": -332}, "undoped_seebeck_coefficient_with_scattering_by_density_of_states_microvolt_per_K": {"600 K": -954, "900 K": -672}, "undoped_seebeck_coefficient_by_axis_microvolt_per_K": {"a": {"600 K": -267, "900 K": -209}, "c": {"600 K": -1022, "900 K": -717}}, "undoped_conductivity_over_relaxation_time_1e18_per_ohm_m_s": {"600 K": 1.2e-05, "900 K": 0.0014}, "undoped_conductivity_over_relaxation_time_by_axis_1e18_per_ohm_m_s": {"a": {"600 K": 1.4e-05, "900 K": 0.0015}, "c": {"600 K": 8.9e-06, "900 K": 0.00098}}, "undoped_carriers_of_each_sign_per_cm3": {"600 K": 50000000000000.0, "900 K": 6100000000000000.0}, "fermi_level_below_the_valence_band_top_eV": {"300 K": [-0.05, 0.02, 0.15, 0.48], "600 K": [-0.16, -0.04, 0.13, 0.47], "900 K": [-0.3, -0.12, 0.09, 0.46]}, "conductivity_mass_in_electron_masses": {"300 K": [0.3, 0.32, 0.44, 0.78], "600 K": [0.38, 0.4, 0.48, 0.79], "900 K": [0.46, 0.47, 0.53, 0.81]}, "seebeck_mass_in_electron_masses": {"300 K": [0.39, 0.41, 0.51, 0.79], "600 K": [0.46, 0.47, 0.55, 0.79], "900 K": [0.53, 0.54, 0.59, 0.8]}, "highest_power_factor_over_relaxation_time_1e10_W_per_m_K2_s": {"300 K": 3.4, "600 K": 10, "900 K": 19}, "doping_at_that_power_factor_per_cm3": {"300 K": 3e+19, "600 K": 1e+20, "900 K": 3e+20}, "seebeck_coefficient_at_that_power_factor_microvolt_per_K": {"300 K": 129, "600 K": 118, "900 K": 124}, "gap_of_these_bands_eV": 1.26}, "structure": {"cell": {"a": 4.151, "c": 20.311}, "sites": [["Zn", "3a", 0, 0, 0], ["Zn", "3a", 0, 0, 0.4894], ["Te", "3a", 0, 0, 0.6189], ["Se", "3a", 0, 0, 0.1201]], "relaxed_in": "r²SCAN+rVV10", "starting_structure": "a calculated one from the Materials Project"}, "ground_state": {"method": "r²SCAN+rVV10", "program": "dft", "energy_above_hull_meV_per_atom": 31, "magnetic_order": "none"}, "notes_on_the_results": {"notes": ["The bands are r²SCAN's, corrected by a fit to HSE06's own levels at 58 k-points. Near the edges the fit misses a point that is left out of it by about 1 meV, on average.", "The bands have a gap of 1.26 eV, against a gap of 0.81 eV in r²SCAN with spin–orbit coupling.", "Within 0.3 eV of their top, the valence bands have maxima at Γ (one valley).", "The undoped values hang on the gap, and the coefficient above all on the assumption that electrons and holes have the same relaxation time. At 600 and 900 K they hold only for a perfect crystal, since a real one's defects can outnumber so few carriers. At 600 K the coefficient can be tens of μV/K off, since the sums count no state over 18 kT from the Fermi level. At 300 K the gap is too wide for the sums to give them.", "The remaining notes are on the crystal's structure and ground state.", "Another structure of this formula, one from Alexandria in space group I-42d, lies 17 meV per atom below the crystal."]}, "run_times": {"this_property": ["r²SCAN single point, 2 runs (4 atoms): 4 s (108 k-points) and 7 s (392 k-points) on 4 vCPUs.", "r²SCAN single point with band energies, 2 runs (4 atoms, 108 k-points): 5 s (bands at 68 k-points) and 9 s (bands at 3 k-points) on 4 vCPUs.", "r²SCAN+SOC single point with band energies, 7 runs (4 atoms, 108 k-points): from 8 s (bands at 4 k-points) to 20 s (bands at 48 k-points) on 4 vCPUs, summing to 94 s.", "Gaussian-process model of a hybrid's correction to the bands, 3 runs: 1 s each on 4 vCPUs (Intel Xeon), summing to 3 s.", "HSE06+SOC single point with band energies, 2 runs (4 atoms, 64 k-points, light settings): 53 s (bands at 28 k-points) and 54 s (bands at 20 k-points) on 16 vCPUs (AMD EPYC).", "BoltzTraP2, band interpolation and Boltzmann transport (4 atoms, 8 bands, 144 irreducible k-points): 13 s on 4 vCPUs (Intel Xeon).", "BoltzTraP2, band interpolation and search for valleys (4 atoms, 8 bands, 144 irreducible k-points): 14 s on 4 vCPUs (Intel Xeon).", "Together these used 38 vCPU-minutes."]}}